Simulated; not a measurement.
{"formula": "Sc6PdIn5", "space_group": "Cmmm", "property": "magnetic ordering temperature, exchange couplings and magnons", "method": {"name": "r²SCAN linear response, with a classical Monte Carlo", "program": "The DFT code and UppASD 6.0.2"}, "notes": ["The spins are turned slightly, with all the electrons free to relax, and the energy is mapped on E = −Σ J e·e over pairs of unit vectors, so a positive J favours parallel spins.", "The model leaves out anisotropy, which can hold a collinear order against a small gain.", "The Curie–Weiss temperature is much rougher than an ordering temperature, and can have the wrong sign where couplings compete.", "A coupling's neighbours are the number of such pairs that an atom of its first site has, on average.", "An element's sites are numbered as they come in the structure."], "caution": "Some of these results are doubtful; see the notes after them.", "structure": {"cell": {"a": 4.528, "b": 13.628, "c": 8.36}, "sites": [["Sc", "4k", 0, 0, 0.2402], ["Sc", "8n", 0, 0.3352, 0.2433], ["Pd", "2b", 0.5, 0, 0], ["In", "2c", 0.5, 0, 0.5], ["In", "4i", 0, 0.1613, 0], ["In", "4j", 0, 0.1669, 0.5]], "relaxed_in": "r²SCAN", "starting_structure": "a calculated one from the Alexandria database"}, "values": {"neel_temperature_K": null, "mean_field_temperature_K": null, "curie_weiss_temperature_K": 112, "model_keeps_the_order": false, "magnon_bandwidth_meV": null, "mean_spins_with_what_they_induce_μB": {"Sc2": 0.52}, "chief_couplings": [{"pair": "Sc2–Sc2", "distance_Å": 3.24, "neighbours": 2, "spins": "parallel", "J_meV": 10.4}, {"pair": "Sc2–Sc2", "distance_Å": 4.07, "neighbours": 1, "spins": "opposed", "J_meV": 1.7}, {"pair": "Sc2–Sc2", "distance_Å": 4.49, "neighbours": 1, "spins": "parallel", "J_meV": 2.6}, {"pair": "Sc2–Sc2", "distance_Å": 4.53, "neighbours": 2, "spins": "parallel", "J_meV": 1.0}, {"pair": "Sc2–Sc2", "distance_Å": 5.38, "neighbours": 2, "spins": "opposed", "J_meV": -1.5}, {"pair": "Sc2–Sc2", "distance_Å": 6.21, "neighbours": 1, "spins": "opposed", "J_meV": -1.6}, {"pair": "Sc2–Sc2", "distance_Å": 6.38, "neighbours": 2, "spins": "parallel", "J_meV": 1.9}]}, "ground_state": {"method": "r²SCAN", "program": "dft", "energy_above_hull_meV_per_atom": 60, "magnetic_order": "antiferromagnetic", "kind_of_order_is_decided_in_this_method": false}, "notes_on_the_results": {"notes": ["In this calculation it is a metal. The moment on Sc1 (0.29 μB) counts as induced, and not as a spin. Induced moments are by Hirshfeld's partitioning.", "All of one atom's couplings add up to: Sc2 +36.1 meV. In such a sum each counts as positive where it favours this order. The model fades them out between 12 and 24 Å, and each sum is of the faded ones, though the chief couplings are given whole. In the model, parallel spins lie 3.5 meV per spin above this order, with the structure held.", "Cooled in UppASD, the model ends in another collinear order, 1.9 meV per spin below this order. That gain is 9.7% of the cooled state's energy. In that state the Sc2–Sc2 pairs at 4.07 Å that are opposed in this order have a mean cosine of +1.00, and the Sc2–Sc2 pairs at 5.20 Å that are opposed in this order have a mean cosine of +1.00.", "In a classical Monte Carlo (UppASD) the cooled state orders at 114 K, against 155 K in mean field. Since that state isn't the collinear order that was calculated, neither of its temperatures is given as a value. Couplings from small turns may not hold so far from the calculated order, so they suggest only that turning some spins would lower it. Moments this small change their size as they turn, which the model leaves out, so the temperatures may be wrong by a factor of two or more.", "The response is on a k-mesh of 384 points, with a smearing of 0.1 eV.", "A metal's distant couplings converge slowly. In our test on 142 metals of up to 16 atoms, by the force theorem, a k-mesh 1.5 times as fine, with the couplings faded out by 36 Å, changed the mean-field temperature by a median 1%. It changed those stiffnesses and magnon speeds that we would give as values by a median 3%, and one in ten by over 14%, and it reversed the order's stability against small turns in 9 of the metals.", "The remaining notes are on the crystal's structure and ground state.", "The magnetic order is undecided, since the lowest states are too close to rank with confidence. DFT often gives a metal weak moments that the real one lacks, so this one's may not be real."]}, "run_times": {"this_property": ["r²SCAN single point (12 atoms, 72 k-points, spin-polarised, light settings): 21 s on 4 vCPUs (AMD EPYC).", "r²SCAN single point with exchange couplings (12 atoms, 384 k-points, spin-polarised): 28 min on 16 vCPUs (Intel Xeon).", "UppASD, classical Heisenberg Monte Carlo temperature scan with the model's ground state (4 spins and 1,804 couplings per cell, supercells of some thousands of spins): 7.2 min on 2 vCPUs (AMD EPYC).", "Together these used 7.8 vCPU-hours."]}}